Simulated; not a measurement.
{"formula": "LaInSe2", "space_group": "R-3m", "property": "relaxed structure and formation energy", "method": {"name": "r²SCAN+rVV10", "program": "dft"}, "notes": ["A learned potential took the relaxation's first steps, and DFT finished it. No distortion of lower symmetry was looked for, except any that an order of spins or orbitals brings, so the crystal may be unstable against one.", "The hull is built from a list of measured and predicted phases of these elements, in the same method. Most of those were relaxed by a learned potential and then loosely by DFT, which in a few left the potential's cell as it was.", "The formation energy is relative to double hcp La, fcc In and trigonal Se.", "The gap in r²SCAN+rVV10 is typically 20 to 30% too narrow, by our tests."], "structure": {"cell": {"a": 4.356, "c": 22.822}, "sites": [["La", "3a", 0, 0, 0], ["In", "3b", 0, 0, 0.5], ["Se", "6c", 0, 0, 0.2606]], "relaxed_in": "r²SCAN+rVV10", "before_relaxation": {"source": "a calculated one from the Alexandria database", "space_group": "R-3m", "cell": {"a": 4.396, "c": 23.011}, "sites": [["La", "3a", 0, 0, 0], ["In", "3b", 0, 0, 0.5], ["Se", "6c", 0, 0, 0.2616]]}}, "values": {"formation_energy_eV_per_atom": -1.53, "energy_above_hull_meV_per_atom": 106, "cohesive_energy_eV_per_atom": 4.6, "band_gap_eV": 1.23, "gap_is_direct": false, "least_direct_gap_eV": 1.92, "density_g_per_cm3": 5.47, "volume_Å3_per_atom": 31.25, "magnetic_order": "none", "dimensions_of_bonding": 3, "is_polar": false, "nearest_neighbours_Å": {"La–Se": 3.01, "In–Se": 3.3}, "neighbours": {"La": "6 Se at 3.01 Å [LaSe₆ octahedron]", "In": "6 Se at 3.30 Å [InSe₆ octahedron, angles 82 to 98°]", "Se": "3 La at 3.01 Å and 3 In at 3.30 Å"}, "lowest_mixture_of_other_formulas": [{"formula": "La2Se3", "space_group": "Pnma", "share_of_atoms": 0.625, "formation_energy_eV_per_atom": -2.356, "structure_is_by_analogy": true}, {"formula": "InSe", "space_group": "R3m", "share_of_atoms": 0.25, "formation_energy_eV_per_atom": -0.654, "structure_is_from": "the Materials Project"}, {"formula": "In", "share_of_atoms": 0.125}], "energy_above_that_mixture_meV_per_atom": 106}, "notes_on_the_results": {"notes": ["Through its 6 Se, La shares edges with 6 La and 6 In, and corners with 6 In. Through its 6 Se, In shares edges with 6 La and 6 In, and corners with 6 La.", "Another structure of this formula, one from Alexandria in space group Amm2, lies 84 meV per atom below the crystal. That structure has a formation energy of −1.614 eV per atom and 26.2 Å³ per atom, and is listed with 4 atoms in its primitive cell. On its own mesh of k-points, that structure's gap is 0.3 eV in r²SCAN+rVV10 (a full calculation, which looks between those k-points, may find it up to 1 eV narrower, or closed).", "No moments survive from a start with parallel spins.", "The band gap is indirect, from the zone-boundary point k = (0, 0, 1.5) to the zone-boundary point k = (0, 0.5, 1). The least direct gap lies at the zone-boundary point k = (0.5, 0, 0.5). Here k is in the reciprocal axes of the conventional cell."], "on_the_method": {"known_error": "On compounds with a large volume per atom in our tests, it missed measured formation enthalpies by 0.06 eV per atom and volumes by 1.7% on average. Its competing phases and elements may have used any of our builds. Put on one zero, their energies agreed within 0.13 meV per atom in nine of ten, but about one magnetic run in fifty ended in another state."}}, "run_times": {"relaxation_and_ground_state": ["The learned potential PET-MAD, first guess at the structure, which DFT may not use (4 atoms): 11 s on 4 vCPUs (Intel Xeon).", "r²SCAN+rVV10 single point (4 atoms, 75 k-points, spin-polarised): 7 s on 4 vCPUs (Intel Xeon).", "r²SCAN+rVV10 relaxation, 2 runs (4 atoms): 10 s (75 k-points, 5 steps) and 16 s (338 k-points, 4 steps) on 4 vCPUs (Intel Xeon).", "r²SCAN+rVV10 single point with band energies, 2 runs (4 atoms, 81 k-points): 6 s (bands at 42 k-points) and 7 s (bands at 69 k-points) on 4 vCPUs (Intel Xeon).", "Together these used 3.8 vCPU-minutes."]}}